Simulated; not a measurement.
{"formula": "Ba3ScIr2O9", "space_group": "P-3m1", "property": "band gap", "method": {"name": "HSE06, without phonons or spin–orbit coupling", "program": "The DFT code (and the DFT code for the ground state's spin–orbit coupling)", "known_error": "In our one test on a magnet of a 4d or 5d metal HSE06's gap was about 2 eV wider than the measured one, and in 44 magnetic insulators of 3d metals it missed by 0.7 eV on average."}, "notes": ["The least direct gap is taken within one spin.", "HSE06 with spin–orbit coupling isn't set up here for magnets.", "Spin–orbit coupling, which is left out, may change this gap.", "An atomic sphere holds only a third to three quarters of a 4d or 5d ion's spin.", "The remaining notes are on the crystal's structure and ground state.", "Without a U, r²SCAN can turn an insulating oxide or halide with moments into a metal.", "The magnetic orders were compared without spin–orbit coupling, which is strong on Ir, and can change which is lowest.", "r²SCAN can give a metal moments that are too large, or that the real one lacks, and can choose the wrong order."], "caution": "Some of these results are doubtful; see the notes after them.", "structure": {"cell": {"a": 5.736, "c": 7.021}, "sites": [["Ba", "1a", 0, 0, 0], ["Ba", "2d", "1/3", "2/3", 0.3333], ["Sc", "1b", 0, 0, 0.5], ["Ir", "2d", "1/3", "2/3", 0.8358], ["O", "3e", 0.5, 0, 0], ["O", "6i", 0.1721, 0.8279, 0.6727]], "relaxed_in": "r²SCAN", "starting_structure": "a calculated one from the Alexandria database"}, "values": {"band_gap_eV": 0.35, "gap_type": "indirect", "valence_top_at": "L", "conduction_bottom_at": "M", "least_direct_gap_eV": 0.49, "least_direct_gap_at": "M", "band_gap_with_spin_orbit_eV": null, "sizes_of_the_largest_moments_within_atomic_spheres_μB": {"Ir": 0.74, "O": 0.21}}, "ground_state": {"method": "r²SCAN", "program": "The DFT code, and the DFT code for spin–orbit coupling, in r²SCAN's locally collinear form", "energy_above_hull_meV_per_atom": 19, "band_gap_eV": 0.0, "band_gap_with_spin_orbit_eV": 0.0, "magnetic_order": "ferromagnetic"}, "notes_on_the_results": {"notes": ["Both edges belong to the minority spin.", "HSE06's state is the lower of two that were found with the d or f orbitals filled differently, by 8 meV per atom.", "Its orbitals have less symmetry than the structure, which wasn't relaxed in that state. A distortion would probably widen the gap, and an edge may lie at only some of the k-points that the structure makes equivalent.", "HSE06 can hold up moments and open a false gap in a compound of a 4d or 5d metal that is really a metal, as many ruthenates and molybdates are.", "The remaining notes are on the crystal's structure and ground state.", "The Ir ions lie on a symmetry axis and, by a rough count from the net moment, may have their d level partly filled, and no run started from a Jahn–Teller distortion that alternates from ion to ion. So r²SCAN could have missed a gap that needs such a distortion, or an order of the orbitals or charges.", "With spin–orbit coupling, Ir's spin density can point many ways within each atom, and r²SCAN has no unique form for that. The run with it takes the locally collinear form, which follows the spin's direction at each point. The gap and Ir's spin can depend strongly on that choice, and on the code. The projected form, which is the DFT code's default and takes only the spin along one axis, tends to give narrower gaps, and the multicollinear form wider ones. None is known to be the most accurate."]}, "run_times": {"this_property": ["HSE06 single point with band energies, 2 runs (15 atoms, 100 k-points, bands at 10 k-points, spin-polarised): 1.8 to 3.4 min each on 16 vCPUs (AMD EPYC).", "PBEsol+U single point, 3 runs (15 atoms, 18 k-points, spin-polarised): 8 to 10 s each on 4 vCPUs (AMD EPYC), summing to 27 s.", "PBEsol+U search for the lowest filling of the orbitals (15 atoms, 18 k-points, spin-polarised, light settings): 1.9 min on 4 vCPUs (AMD EPYC).", "PBEsol+U single point (15 atoms, 18 k-points, spin-polarised): 23 s on 4 vCPUs (AMD EPYC).", "HSE06 single point with band energies, 2 runs (15 atoms, 100 k-points, spin-polarised): 13 min (bands at 10 k-points) and 15 min (bands at 12 k-points) on 16 vCPUs (Intel Xeon).", "Together these used 9.0 vCPU-hours."]}}